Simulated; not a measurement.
{"formula": "WS2", "space_group": "P6_3/mmc", "property": "shifts of the vibrations at Γ with pressure", "method": {"name": "harmonic modes at Γ, from force constants by displacements in r²SCAN+rVV10, in cells with 2% less and more volume, with the shape and atoms relaxed", "program": "The DFT code, with our own scripts for the modes and their slopes", "known_error": "In our tests on 14 insulators without moments, half of 62 measured slopes, all under 10 cm⁻¹ per GPa, were met within 0.4, and nine in ten within 1.1."}, "notes": ["A Grüneisen parameter is −d ln ν/d ln V, and a slope is that times the frequency over the bulk modulus, both at zero pressure and 0 K.", "Under 50 cm⁻¹ neither a Grüneisen parameter nor a slope counts as a value, since a small error in the forces can change them much.", "In our tests, two codes' Grüneisen parameters differed by up to 0.15 for lines above 170 cm⁻¹, and mostly by up to 0.4 for those from 90 to 150, and none under 90 was compared. For a line near 90 cm⁻¹ that pressure softens fast, they were −5.9 and −4.4.", "Polar modes are taken at their transverse frequencies.", "The values leave out spin–orbit coupling.", "The remaining notes are on the crystal's structure and ground state.", "A crystal with this formula and space group has been made, but this one began from another, predicted structure, and needn't have the same arrangement of atoms.", "The gap in r²SCAN+rVV10 is typically 20 to 30% too narrow, by our tests."], "caution": "Some of these results are doubtful; see the notes after them.", "values": {"highest_mode_slope_cm-1_per_GPa": 4.1, "highest_mode_gruneisen_parameter": 0.33, "least_gruneisen_parameter_of_modes_from_50_cm-1": 0.13, "modes": [{"frequency_cm-1": 18, "symmetry": "E2g", "allowed_in": "Raman", "gruneisen_parameter": null, "slope_cm-1_per_GPa": null, "kinetic_energy_and_motion": "W 75%, S 25%"}, {"frequency_cm-1": 39, "symmetry": "B1g", "allowed_in": "neither Raman nor infrared", "gruneisen_parameter": null, "slope_cm-1_per_GPa": null, "kinetic_energy_and_motion": "W 75%, S 25%"}, {"frequency_cm-1": 296, "symmetry": "E2u", "allowed_in": "neither Raman nor infrared", "gruneisen_parameter": 0.16, "slope_cm-1_per_GPa": 1.3, "kinetic_energy_and_motion": "S 100%"}, {"frequency_cm-1": 297, "symmetry": "E1g", "allowed_in": "Raman", "gruneisen_parameter": 0.24, "slope_cm-1_per_GPa": 2.0, "kinetic_energy_and_motion": "S 100%"}, {"frequency_cm-1": 355, "symmetry": "E1u", "allowed_in": "infrared", "gruneisen_parameter": 0.16, "slope_cm-1_per_GPa": 1.6, "kinetic_energy_and_motion": "S 74%, W 26%; stretches W–S"}, {"frequency_cm-1": 357, "symmetry": "E2g", "allowed_in": "Raman", "gruneisen_parameter": 0.22, "slope_cm-1_per_GPa": 2.2, "kinetic_energy_and_motion": "S 75%, W 25%; stretches W–S"}, {"frequency_cm-1": 421, "symmetry": "B2u", "allowed_in": "neither Raman nor infrared", "gruneisen_parameter": 0.13, "slope_cm-1_per_GPa": 1.6, "kinetic_energy_and_motion": "S 100%; stretches W–S"}, {"frequency_cm-1": 427, "symmetry": "A1g", "allowed_in": "Raman", "gruneisen_parameter": 0.35, "slope_cm-1_per_GPa": 4.2, "kinetic_energy_and_motion": "S 100%; stretches W–S"}, {"frequency_cm-1": 438, "symmetry": "A2u", "allowed_in": "infrared", "gruneisen_parameter": 0.14, "slope_cm-1_per_GPa": 1.8, "kinetic_energy_and_motion": "S 74%, W 26%; stretches W–S"}, {"frequency_cm-1": 444, "symmetry": "B1g", "allowed_in": "neither Raman nor infrared", "gruneisen_parameter": 0.33, "slope_cm-1_per_GPa": 4.1, "kinetic_energy_and_motion": "S 75%, W 25%; stretches W–S"}], "bulk_modulus_GPa": 35, "percent_change_of_axes_for_1_percent_of_volume": {"a": 0.07, "c": 0.86}}, "measured": ["Measured: bulk modulus 61 GPa."], "structure": {"cell": {"a": 3.173, "c": 12.623}, "sites": [["W", "2b", 0, 0, 0.25], ["S", "4f", "1/3", "2/3", 0.1263]], "relaxed_in": "r²SCAN+rVV10", "starting_structure": "a calculated one from the Open Quantum Materials Database"}, "ground_state": {"method": "r²SCAN+rVV10", "program": "dft", "energy_above_hull_meV_per_atom": 6, "magnetic_order": "none"}, "notes_on_the_results": {"notes": ["The lowest frequency is too near zero to tell whether the crystal would distort, since for such a vibration a real one under 20 cm⁻¹ can't be told from an imaginary one.", "A separate calculation of its harmonic spectrum, by frozen waves, found no imaginary mode at its own wavevectors.", "The remaining notes are on the crystal's structure and ground state.", "The crystal lies 6 meV per atom above another structure of this formula, a measured one (COD 9012191) in space group P6_3/mmc too but with its atoms arranged differently."]}, "run_times": {"this_property": ["r²SCAN+rVV10 relaxation in a fixed cell, 5 runs (6 atoms, 432 k-points): from 6 s (1 step) to 11 s (3 steps) on 4 vCPUs, summing to 41 s.", "r²SCAN+rVV10 finite-difference Γ-point phonons with their ground state, 3 runs (6 atoms, 243 k-points): 16 to 17 s each on 16 vCPUs (AMD EPYC), summing to 50 s.", "Together these used 16 vCPU-minutes."]}}